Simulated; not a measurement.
{"material": "amorphous Hf₅₄Si₂₈Al₁₃Zr₅ oxide", "family": "amorphous high-κ oxides", "design": {"base": "Hf", "second": "Zr", "second_percent": 5, "third": "Al", "third_percent": 13, "fourth": "Si", "fourth_percent": 28, "nitrogen": 0}, "nominal_atomic_percent": {"Al": 4.43, "Hf": 18.4, "O": 65.93, "Si": 9.54, "Zr": 1.7}, "method": "One cell of this glass, which learned potentials quenched from the melt and DFT then relaxed. One cell's values scatter about the glass's. Springs kept the hot anions from pairing. So fast a quench leaves more disorder than a real glass has, and the composition may really crystallise or unmix. VASP then calculated the cells in r²SCAN+rVV10 at one k-point, without spin. A cell counts as relaxed if no force is over 0.15 eV/Å. A learned potential proposes how the ions follow a strain or a field, and directions in which it slides are pinned. That can leave one cell's modulus a fifth too high. The moduli are Voigt's averages, an upper bound. Neighbours are counted within 1.32 times the cation's usual distance to its three nearest anions, and their means are over the cations. The mean bond length averages each kind of bond's median. The formation energy is from the elements' crystals and molecules, whose runs had their own cutoff and k-meshes, with no correction. The electrons' responses are plain r²SCAN's. The spectrum is of independent electrons on a finer mesh, with the empty bands raised by HSE06's shift. Tauc's line is fitted where α is 30,000 to 200,000 per cm, and no gap is given where it ends well below the cells' lowest transitions. The index is at 633 nm, from ε∞ in a finite field, with that spectrum's dispersion.", "check_against_measurements": {"summary": "Against measurements on dense films and bulk glasses of oxides and oxynitrides, this method's mean error, and its root-mean-square error in a change, were: density 1% low and 5% (45 cases); Young's modulus 18% low and 21% (29 cases); index 1% high and 3% (34 cases); dielectric constant κ 3% low and 37% (76 cases); Tauc gap 13% low and 23% (31 cases, and 1 with no value). Over amorphous materials of all sorts, they were 1% high and 2% for 50 bond lengths, and 1% high and 13% for 53 coordination numbers. No formation energy or thermal conductivity was compared.", "properties": {"density": {"bar": "met", "least_change_taken_as_resolved": "12%"}, "Young's modulus": {"bar": "missed, with an error in a change of 21% (23% among films), against a bar of 11% and 64% for predicting no change", "least_change_taken_as_resolved": "26%"}, "refractive index": {"bar": "missed, with an error in a change of 4.1% among films, against a bar of 3.5% and 19% for predicting no change", "least_change_taken_as_resolved": "7%"}, "dielectric constant κ": {"bar": "missed, with an error in a change of 37% (45% among films), against a bar of 15% and 90% for predicting no change", "least_change_taken_as_resolved": "57%"}, "Tauc gap": {"bar": "missed, with an error in a change of 23%, against a bar of 9% and 39% for predicting no change", "least_change_taken_as_resolved": "26%"}, "mean bond length": {"bar": "missed, with an error in a change of 2.7% among films, against a bar of 2% and 22% for predicting no change", "least_change_taken_as_resolved": "4%"}, "mean coordination number": {"bar": "missed, with an error in a change of 13% (15% among films), against a bar of 10% and 69% for predicting no change", "least_change_taken_as_resolved": "17%"}}}, "atoms_in_the_cell": {"Al": 4, "Hf": 18, "O": 64, "Si": 9, "Zr": 2}, "density_g_per_cm3": 6.276, "youngs_modulus_gpa": 94.86, "mean_coordination": 5.424, "mean_bond_length_angstrom": 1.983, "formation_energy_ev_per_atom": -3.403, "static_dielectric_constant": 11.815, "refractive_index": 1.855, "tauc_gap_ev": 5.719, "bulk_modulus_gpa": 86.875, "shear_modulus_gpa": 35.986, "electronic_dielectric_constant": 3.361, "hse06_gap_between_levels_at_gamma_ev": 5.643, "failures": [], "structure_from_the_learned_potential": {"cubic_cell_side_angstrom": 10.832, "positions_angstrom": {"Al": [[6.336, 10.464, 4.044], [8.0, 2.115, 1.208], [3.418, 9.104, 5.241], [0.141, 9.412, 9.545]], "Hf": [[7.537, 10.137, 9.211], [2.327, 4.083, 1.762], [0.082, 2.763, 10.115], [0.042, 3.5, 5.082], [2.527, 0.29, 0.651], [0.171, 6.324, 7.794], [9.455, 0.647, 4.276], [9.789, 10.535, 1.193], [4.533, 9.048, 2.489], [5.677, 4.799, 2.144], [8.604, 5.768, 5.637], [10.812, 6.107, 0.116], [4.912, 8.519, 10.022], [5.16, 4.408, 9.606], [8.426, 8.735, 5.994], [1.782, 1.02, 3.765], [3.284, 3.562, 5.169], [4.746, 1.72, 2.693]], "O": [[0.578, 4.079, 0.788], [3.919, 7.91, 6.486], [7.745, 6.531, 2.309], [3.526, 1.667, 4.5], [9.753, 1.555, 0.388], [2.945, 10.522, 2.669], [8.001, 10.002, 7.384], [4.313, 6.583, 9.931], [6.507, 8.64, 3.38], [10.391, 6.716, 1.956], [0.132, 4.903, 9.169], [2.143, 5.704, 2.895], [8.866, 6.069, 10.406], [7.264, 2.025, 7.392], [8.528, 0.939, 2.466], [5.01, 3.68, 6.133], [2.327, 6.433, 8.211], [8.58, 3.761, 0.843], [0.815, 9.984, 0.292], [0.174, 7.631, 9.495], [4.711, 6.543, 2.799], [4.239, 3.777, 3.243], [7.491, 3.966, 9.31], [5.96, 8.221, 1.036], [4.436, 1.233, 0.602], [9.467, 4.983, 3.844], [3.179, 4.332, 9.303], [5.463, 10.603, 9.481], [7.914, 10.3, 4.771], [4.798, 9.843, 4.628], [5.543, 5.491, 7.961], [7.14, 1.133, 10.717], [10.56, 5.212, 6.172], [6.434, 5.22, 0.275], [6.139, 1.455, 4.371], [9.133, 7.402, 4.338], [6.386, 2.836, 2.004], [6.813, 4.881, 4.78], [2.055, 10.201, 5.59], [2.02, 6.124, 0.166], [1.324, 8.118, 6.837], [8.905, 2.5, 4.888], [1.635, 1.61, 10.213], [0.562, 10.204, 8.033], [6.747, 8.398, 9.307], [2.51, 1.964, 1.957], [0.103, 0.084, 2.886], [5.663, 10.762, 2.405], [3.036, 8.063, 3.838], [0.326, 1.436, 5.14], [3.726, 9.383, 0.612], [9.341, 9.91, 10.042], [8.527, 9.023, 1.656], [9.367, 7.243, 7.081], [5.258, 2.476, 9.35], [7.024, 7.186, 6.015], [1.424, 3.284, 3.645], [8.218, 4.244, 6.901], [3.216, 8.867, 8.82], [9.642, 2.562, 8.548], [3.592, 5.702, 5.071], [1.676, 3.518, 6.242], [10.265, 9.744, 5.62], [4.187, 4.36, 0.854]], "Si": [[8.224, 3.122, 8.095], [5.548, 1.204, 10.255], [7.953, 4.815, 10.655], [9.275, 6.404, 3.04], [2.881, 5.848, 9.692], [7.261, 8.122, 2.041], [0.773, 9.717, 6.525], [2.789, 7.913, 7.644], [3.31, 6.466, 3.641]], "Zr": [[5.441, 5.894, 6.127], [6.874, 2.856, 5.571]]}}, "structure_relaxed_by_dft": {"cubic_cell_side_angstrom": 10.814, "positions_angstrom": {"Al": [[6.334, 10.42, 3.998], [8.019, 2.14, 1.201], [3.419, 9.081, 5.21], [0.115, 9.41, 9.507]], "Hf": [[7.53, 10.188, 9.146], [2.377, 4.025, 1.789], [0.11, 2.807, 10.09], [0.057, 3.455, 5.093], [2.527, 0.28, 0.646], [0.166, 6.318, 7.775], [9.437, 0.63, 4.268], [9.78, 10.536, 1.18], [4.514, 9.0, 2.466], [5.754, 4.795, 2.264], [8.577, 5.715, 5.613], [10.804, 6.117, 0.116], [4.934, 8.535, 9.983], [5.126, 4.441, 9.68], [8.386, 8.678, 5.943], [1.797, 0.958, 3.766], [3.269, 3.509, 5.177], [4.764, 1.714, 2.686]], "O": [[0.644, 4.119, 0.771], [3.921, 7.869, 6.438], [7.737, 6.501, 2.307], [3.533, 1.624, 4.501], [9.761, 1.594, 0.397], [2.916, 10.446, 2.649], [8.022, 9.97, 7.334], [4.327, 6.599, 9.935], [6.508, 8.61, 3.361], [10.389, 6.724, 1.956], [0.139, 4.911, 9.17], [2.152, 5.685, 2.849], [8.847, 6.102, 10.378], [7.236, 1.99, 7.422], [8.521, 0.944, 2.459], [5.016, 3.66, 6.116], [2.333, 6.421, 8.185], [8.608, 3.796, 0.853], [0.809, 9.969, 0.265], [0.126, 7.635, 9.429], [4.723, 6.526, 2.852], [4.252, 3.744, 3.267], [7.433, 3.991, 9.337], [5.947, 8.184, 1.017], [4.436, 1.242, 0.614], [9.494, 4.961, 3.835], [3.121, 4.364, 9.422], [5.455, 10.62, 9.451], [7.897, 10.266, 4.741], [4.792, 9.816, 4.589], [5.443, 5.48, 7.962], [7.139, 1.176, 10.689], [10.465, 5.103, 6.236], [6.43, 5.234, 0.357], [6.134, 1.418, 4.345], [9.107, 7.373, 4.322], [6.418, 2.831, 2.014], [6.783, 4.818, 4.658], [2.048, 10.167, 5.549], [1.994, 6.332, 0.143], [1.321, 8.088, 6.791], [8.888, 2.484, 4.916], [1.642, 1.624, 10.2], [0.554, 10.181, 7.99], [6.772, 8.429, 9.281], [2.516, 1.924, 1.98], [0.105, 0.068, 2.878], [5.645, 10.718, 2.37], [3.008, 8.034, 3.833], [0.333, 1.405, 5.129], [3.738, 9.386, 0.584], [9.317, 9.956, 10.008], [8.524, 9.006, 1.633], [9.351, 7.206, 7.017], [5.222, 2.513, 9.353], [6.998, 7.117, 5.988], [1.482, 3.284, 3.682], [8.03, 4.258, 6.899], [3.24, 8.858, 8.76], [9.594, 2.634, 8.546], [3.533, 5.652, 5.075], [1.67, 3.479, 6.274], [10.239, 9.696, 5.575], [4.221, 4.362, 0.925]], "Si": [[8.149, 3.145, 8.111], [5.539, 1.235, 10.238], [7.938, 4.852, 10.666], [9.278, 6.381, 3.029], [2.866, 5.913, 9.705], [7.256, 8.098, 2.012], [0.762, 9.685, 6.483], [2.792, 7.888, 7.6], [3.291, 6.438, 3.647]], "Zr": [[5.406, 5.846, 6.121], [6.848, 2.81, 5.569]]}}, "run_times": ["melt and quench on the learned potential PET-MAD-S 1.6 (with VASP's single points, to correct its pressure), 6 runs (97 to 103 atoms): 6,548 to 10,581 s each on 4 vCPUs (AMD EPYC).", "r²SCAN+rVV10 relaxation in VASP, 6 runs (97 to 103 atoms): 304 to 579 s each on 16 vCPUs (AMD EPYC, Intel Xeon).", "r²SCAN response to a field in VASP, 4 runs (97 to 102 atoms): 880 to 1,680 s each on 16 vCPUs (AMD EPYC, Intel Xeon).", "r²SCAN+rVV10 force constants in VASP, 4 runs (97 to 102 atoms): 529 to 699 s each on 16 vCPUs (AMD EPYC).", "r²SCAN+rVV10 elastic constants in VASP, 6 runs (97 to 103 atoms): 734 to 1,731 s each on 16 vCPUs (AMD EPYC, Intel Xeon).", "HSE06 levels in VASP, 4 runs (97 to 102 atoms): 211 to 293 s each on 16 vCPUs (AMD EPYC).", "r²SCAN optical spectrum in VASP, 4 runs (97 to 102 atoms): 480 to 730 s each on 16 vCPUs (AMD EPYC, Intel Xeon)."]}